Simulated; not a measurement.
{"formula": "TbN", "space_group": "Fm-3m", "property": "relaxed structure and ground state", "method": {"name": "PBEsol", "program": "our DFT code", "in_general": "The crystal is relaxed with density functional theory in our DFT code, a plane-wave PAW code, using PBEsol, a GGA functional, with spin. DFT starts from a learned potential's guess (PET-MAD or PET-OMat) where that lies near the starting structure, and from the starting structure too where the guess goes far. A few collinear magnetic orders are tried wherever a moment survives, and the relaxation keeps the starting symmetry unless such an order lowers it. All this is at 0 K, for perfectly ordered crystals, without zero-point energy, spin–orbit coupling, a Hubbard U or long-range dispersion forces.", "caveats": ["Holding 4f in the core can leave false steps in formation energy against La and Lu, which keep it in the valence. We haven't measured them in PBEsol. A frozen 4f shell overstates the lanthanides' contraction. In our r²SCAN tests against measured cells, insulators' volumes were typically 2% too large with Pr or Nd and 1 to 2% too small with Dy to Tm, against 0.5% too large with Y, La or Lu.", "Our PAW files hold the 4f electrons of Tb in the core, as those of a trivalent ion, so its 4f moments and levels are left out unless a method treats that shell by name."]}, "notes": ["Tb is calculated as trivalent, with its 4f electrons held in the core, so their moment and levels are left out. Its PAW file is pslibrary's, regenerated by Quantum ESPRESSO 7.5's atomic code with an added f projector that was set by agreement with VASP.", "Holding 4f in the core can leave false steps in formation energy against La and Lu, which keep it in the valence. We haven't measured them in PBEsol. A frozen 4f shell overstates the lanthanides' contraction. In our r²SCAN tests against measured cells, insulators' volumes were typically 2% too large with Pr or Nd and 1 to 2% too small with Dy to Tm, against 0.5% too large with Y, La or Lu."], "structure": {"cell": {"a": 4.89}, "sites": [["Tb", "4a", 0, 0, 0], ["N", "4b", 0.5, 0.5, 0.5]], "relaxed_in": "PBEsol", "starting_structure": "a measured one from the Crystallography Open Database", "before_relaxation": {"space_group": "Fm-3m", "cell": {"a": 4.933}, "sites": [["Tb", "4a", 0, 0, 0], ["N", "4b", 0.5, 0.5, 0.5]]}}, "values": {"volume_Å3_per_atom": 14.62, "density_g_per_cm3": 9.82, "formation_energy_eV_per_atom": -1.785, "band_gap_eV": 0.0, "magnetic_order_without_4f_moments": "none"}, "measured": ["Measured at an unlisted temperature: a = 4.933 Å (Wyckoff, Crystal Structures, volume 1, 1963; COD 9008735). The relaxed volume is 2.6% smaller."], "notes_on_the_results": {"notes": ["Relaxed TbN: space group Fm-3m, 2 atoms in the primitive cell, 14.62 Å³ per atom, 9.82 g/cm³", "Neighbours: Tb has 6 N at 2.45 Å and 12 Tb at 3.46 Å [TbN₆ octahedron]. N has 6 Tb at 2.45 Å.", "Formation energy: −1.785 eV per atom, from hcp Tb (space group P6_3/mmc) and N₂ molecules.", "Magnetism: no moments. No lower state came from starting with parallel spins. Tb's 4f moment is left out, since its 4f electrons are held in the core.", "Band gap (PBEsol): none, as the valence and conduction bands overlap, by at least 0.15 eV. The density of states at the Fermi level, averaged over about 0.1 eV, is 0.03 per eV per atom."]}, "run_times": {"this_calculation": ["Our DFT code, PBEsol single point, 4 runs (2 atoms): from 2 s (7×7×7 k-mesh, spin-polarised) to 4 s (12×12×12 k-mesh, spin-polarised, light settings) on 4 vCPUs (Intel Xeon), summing to 12 s.", "Our DFT code, PBEsol relaxation, 2 runs (2 atoms): 8 s (19×19×19 k-mesh, 2 steps) and 9 s (15×15×15 k-mesh, 4 steps) on 4 vCPUs (Intel Xeon).", "Our DFT code, PBEsol single point with band energies, 3 runs (2 atoms, 11×11×11 k-mesh): from 1 s (bands at 11 k-points) to 6 s (bands at 692 k-points) on 4 vCPUs, summing to 11 s.", "Together these used 2.7 vCPU-minutes."]}}